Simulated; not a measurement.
{"formula": "Co4SnSb12", "space_group": "Im-3", "property": "orbital make-up of the electronic states", "method": {"name": "r²SCAN, with Löwdin's projections of the states", "program": "our DFT code", "known_error": "In our tests on 61 crystals, our DFT code and VASP agreed within 0.05 eV on a centre and 1 point on a share nine times in ten, but another choice of orbitals often changes a share by 10 to 60% of itself, and typically moves a centre by 0.1 eV, or by 0.3 for an early metal's d and 0.7 for a metal's p."}, "notes": ["Our DFT code projects the states on free atoms' orbitals, made orthogonal by Löwdin's method, and our own script averages over energy, so counts and shares are approximate.", "A shell's centre is the mean energy of the middle 80% of its filled states, over all its element's atoms, and its marks are the means around their 10% and 90% points. Its count includes its share of the bonds, so a formally empty shell has one too.", "Energies are from the Fermi level, and states are counted down to −12 eV, or −17 for Sn 5s, Sn 5p, Sb 5s and Sb 5p. A shell may have gaps between its marks, so its centre is a mean and needn't be a level. Weight in a distant band can pull a mark far out, and the centre too.", "Densities of states are of both spins, and are converged to about 5%, except beside narrow peaks and in dips. Those at the Fermi level are averaged over about 0.1 eV, so beside a steep edge they take in its tail.", "The rest of the states lies in shells that aren't named, such as most elements' outer s, or in no orbital, as between the atoms. Most metals' empty p shells aren't projected on, so their neighbours' counts and shares take in part of that weight.", "These states are calculated without spin–orbit coupling, which would split Sb 5p and Sn 5p.", "The remaining notes are on the crystal's structure and ground state.", "r²SCAN puts the magnetic metals Cr, Fe and Co too low in energy beside many of their compounds, so one that has been made can seem unstable, most of all where that element is among its competing phases. r²SCAN puts grey tin, the reference for Sn, about 0.1 eV per atom too far below white tin, the metal (against the real difference in Mehl et al., arXiv:2010.07168). So a metal's formation energy can be about 0.1 eV too high for each Sn atom, as our fit to measured intermetallics also finds, with a wide scatter. That changes its energy above the hull only where elemental Sn is a competing phase."], "values": {"filled_shells": {"Co 3d": {"electrons_per_atom": 8.0, "centre_eV": -1.98, "lower_mark_eV": -3.5, "upper_mark_eV": -1.2}, "Sn 5s": {"electrons_per_atom": 1.8, "centre_eV": -6.64, "lower_mark_eV": -10.2, "upper_mark_eV": -2.5}, "Sn 5p": {"electrons_per_atom": 2.1, "centre_eV": -3.93, "lower_mark_eV": null, "upper_mark_eV": -0.2}, "Sb 5s": {"electrons_per_atom": 1.7, "centre_eV": -9.54, "lower_mark_eV": -12.0, "upper_mark_eV": -4.9}, "Sb 5p": {"electrons_per_atom": 3.3, "centre_eV": -3.47, "lower_mark_eV": -7.9, "upper_mark_eV": -1.2}}, "states_at_the_fermi_level_per_eV_per_atom": 0.36, "mean_states_per_eV_per_atom_in_ranges_from_the_fermi_level": {"−1.5 to 0 eV": 0.63, "−0.3 to 0 eV": 0.3, "0 to 0.3 eV": 0.34, "0 to 1.5 eV": 0.53}, "shares_at_the_fermi_level_percent": {"Sb 5p": 38, "Co 3d": 27, "Sn 5p": 21, "Sb 5s": 9, "the rest": 4}, "states_at_the_fermi_level_per_eV_per_atom_of_its_element": {"Co 3d": 0.41, "Sn 5s": 0.024, "Sn 5p": 1.31, "Sb 5s": 0.047, "Sb 5p": 0.2}}, "structure": {"cell": {"a": 9.137}, "sites": [["Co", "8c", 0.25, 0.25, 0.25], ["Sn", "2a", 0, 0, 0], ["Sb", "24g", 0, 0.1583, 0.3324]], "relaxed_in": "r²SCAN", "starting_structure": "a calculated one from the Materials Project"}, "ground_state": {"method": "r²SCAN", "program": "our DFT code", "energy_above_hull_meV_per_atom": 86, "magnetic_order": "none"}, "notes_on_the_results": {"notes": ["Part of Sn 5p lies far down, among the s bands, which pull its lower mark down to −10.8 eV, so that isn't given as a value.", "Within 1.5 eV of the Fermi level the density of states, per eV and atom and averaged over about 0.1 eV, is highest (1.54) at −1.40 eV. Within 1.5 eV of the Fermi level it is lowest (0.023) at −0.60 eV."]}, "run_times": {"this_property": ["Our DFT code, r²SCAN single point with density of states (17 atoms, 6×6×6 k-mesh, 10×10×10 k-mesh for the density of states): 32 s on 16 vCPUs (AMD EPYC)."]}}